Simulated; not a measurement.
{"formula": "Cu2CoSnSe4", "space_group": "I-4", "property": "effective masses", "method": {"name": "r²SCAN without spin–orbit coupling or phonons, as the bare bands' conductivity masses, averaged over each edge's carriers at 300 K", "program": "The DFT code and BoltzTraP2 26.3.1", "known_error": "We have no test on magnets, whose masses depend strongly on the functional."}, "notes": ["A carrier's mass is the harmonic mean over directions.", "The distance to the next band is the least at one k-point, among the states within 0.1 eV of the edge.", "The masses are averaged over magnetic domains.", "Spin–orbit coupling on its heavy atoms can change the masses markedly.", "The moments are held in their order, which a real crystal may have lost at 300 K. Another order, even of nearly the same energy, can halve or double a heavy mass.", "The remaining notes are on the crystal's structure and ground state.", "r²SCAN can choose the wrong magnetic order, or give one to a crystal that really has none."], "caution": "Some of these results are doubtful; see the notes after them.", "structure": {"cell": {"a": 5.652, "c": 11.325}, "sites": [["Cu", "2a", 0, 0, 0], ["Cu", "2c", 0, 0.5, 0.25], ["Co", "2b", 0, 0, 0.5], ["Sn", "2d", 0, 0.5, 0.75], ["Se", "8g", 0.2354, 0.2633, 0.3824]], "relaxed_in": "r²SCAN", "starting_structure": "a calculated one from the Materials Project"}, "values": {"electron_mass_mₑ": 0.39, "electron_masses_by_direction_mₑ": {"in the ab plane": 0.35, "along c": 0.49}, "electron_density_of_states_mass_mₑ": 0.38, "effective_density_of_conduction_states_at_300_K_per_cm3": 5.9e+18, "distance_to_the_next_conduction_band_of_its_spin_eV": 0.47, "hole_mass_mₑ": 0.73, "hole_masses_by_direction_mₑ": {"in the ab plane": 0.85, "along c": 0.56}, "hole_density_of_states_mass_mₑ": 0.82, "effective_density_of_valence_states_at_300_K_per_cm3": 1.9e+19, "distance_to_the_next_valence_band_of_its_spin_eV": 0.2}, "ground_state": {"method": "r²SCAN", "program": "dft", "energy_above_hull_meV_per_atom": 0, "magnetic_order": "antiferromagnetic"}, "notes_on_the_results": {"notes": ["The gap of these bands, 0.39 eV, is well under HSE06's, 1.08, but HSE06 can overstate the gaps of such compounds, so either may be the nearer.", "The real crystal may be a metal, without these band edges.", "The magnetic cell is twice as large as the crystal's primitive cell. That folds the bands, so the next band can be the same one, brought from another wavevector.", "The remaining notes are on the crystal's structure and ground state.", "Without a U, the gap in r²SCAN of a compound with moments on an open d shell can be several times too narrow."]}, "run_times": {"this_property": ["r²SCAN single point with band energies, 5 runs (16 atoms, 120 k-points, spin-polarised): from 48 s (bands at 82 k-points) to 8.3 min (bands at 320 k-points) on 16 vCPUs, summing to 24 min.", "BoltzTraP2, band interpolation and Boltzmann transport (16 atoms, 12 bands, 599 irreducible k-points): 9 s on 4 vCPUs (Intel Xeon).", "Together these used 6.3 vCPU-hours."]}}